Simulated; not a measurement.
{"formula": "La4AuGaO", "space_group": "Cmcm", "property": "relaxed structure and formation energy", "method": {"name": "r²SCAN", "program": "dft", "known_error": "On alloys and other crystals with few anions or none in our tests, it missed measured formation enthalpies by 0.05 eV per atom and volumes by 1.5% on average. Its competing phases and elements may have used any of our builds. Put on one zero, their energies agreed within 0.13 meV per atom in nine of ten, but about one magnetic run in fifty ended in another state."}, "notes": ["A learned potential took the relaxation's first steps, and DFT finished it. No distortion of lower symmetry was looked for, except any that an order of spins or orbitals brings, so the crystal may be unstable against one.", "The values with spin–orbit coupling rest on a further run, with no atom moved. All the others leave it out.", "The hull is built from a list of measured and predicted phases of these elements, in the same method. Most of those were relaxed by a learned potential and then loosely by DFT, which in a few left the potential's cell as it was.", "In our tests the cohesive energies of 22 transition metals missed by 0.4 eV per atom on average, and a compound carries its elements' errors in proportion.", "A label such as La1 counts that element's sites, in the structure's order.", "The formation energy is relative to double hcp La, fcc Au, α-Ga and O₂ molecules.", "Our list of phases has no other structure of this formula, so none was compared."], "caution": "Some of these results are doubtful; see the notes after them.", "structure": {"cell": {"a": 7.077, "b": 15.329, "c": 7.072}, "sites": [["La", "4c", 0, 0.065, 0.25], ["La", "4c", 0, 0.4322, 0.25], ["La", "8d", 0.25, 0.25, 0], ["Au", "4c", 0, 0.8798, 0.25], ["Ga", "4c", 0, 0.6266, 0.25], ["O", "4c", 0, 0.2536, 0.25]], "relaxed_in": "r²SCAN", "before_relaxation": {"source": "a calculated one from the Alexandria database", "space_group": "Cmcm", "cell": {"a": 7.071, "b": 15.406, "c": 7.071}, "sites": [["La", "4c", 0, 0.0672, 0.25], ["La", "4c", 0, 0.4307, 0.25], ["La", "8d", 0.25, 0.25, 0], ["Au", "4c", 0, 0.8806, 0.25], ["Ga", "4c", 0, 0.6257, 0.25], ["O", "4c", 0, 0.2518, 0.25]]}}, "values": {"formation_energy_eV_per_atom": -1.306, "energy_above_hull_meV_per_atom": 49, "cohesive_energy_eV_per_atom": 4.85, "band_gap_eV": 0.0, "states_at_fermi_level_per_eV_per_atom": 0.26, "unenhanced_sommerfeld_coefficient_mJ_per_K2_per_mol_of_atoms": 0.62, "density_g_per_cm3": 7.26, "volume_Å3_per_atom": 27.4, "magnetic_order": "none", "formation_energy_with_spin_orbit_eV_per_atom": -1.315, "band_gap_with_spin_orbit_eV": 0.0, "states_at_fermi_level_with_spin_orbit_per_eV_per_atom": 0.28, "dimensions_of_bonding": 3, "is_polar": false, "nearest_neighbours_Å": {"La–O": 2.5, "La–Au": 2.84, "La–Ga": 2.98}, "neighbours": {"La1": "3 Au (1 at 2.84 and 2 at 3.64 Å), 1 O at 2.89 Å, 2 Ga at 3.66 Å and 4 La at 3.78 Å", "La2": "1 O at 2.74 Å, 3 Ga (1 at 2.98 and 2 at 3.65 Å), 2 Au at 3.63 Å and 4 La at 3.75 Å", "La3": "2 O at 2.50 Å (180° apart), 2 Ga at 3.14 Å, 2 Au at 3.20 Å and 8 La (4 at 3.54, 2 at 3.75 and 2 at 3.78 Å)", "Au": "9 La (1 at 2.84, 4 at 3.20 and 4 at 3.63 to 3.64 Å)", "Ga": "9 La (5 at 2.98 to 3.14 and 4 at 3.65 to 3.66 Å)", "O": "6 La (4 at 2.50, 1 at 2.74 and 1 at 2.89 Å) [OLa₆ octahedron, uneven bonds]"}, "shortest_distances_of_other_pairs_Å": {"Au–Ga": 3.88}, "lowest_mixture_of_other_formulas": [{"formula": "La5Ga3", "space_group": "P4/ncc", "share_of_atoms": 0.381, "formation_energy_eV_per_atom": -0.557, "structure_is_from": "the Materials Project"}, {"formula": "La2Au", "space_group": "Pnma", "share_of_atoms": 0.286, "formation_energy_eV_per_atom": -0.632, "structure_is_from": "the Materials Project"}, {"formula": "La2O3", "space_group": "P-3m1", "share_of_atoms": 0.238, "formation_energy_eV_per_atom": -3.683, "structure_is_from": "the Materials Project"}, {"formula": "LaAu", "space_group": "Cmcm", "share_of_atoms": 0.095, "formation_energy_eV_per_atom": -0.9, "structure_is_from": "the Materials Project"}], "energy_above_that_mixture_meV_per_atom": 49}, "notes_on_the_results": {"notes": ["The states at the Fermi level are averaged over about 0.1 eV. Its bands overlap so little that this average may be what gives it most of them, so they and the Sommerfeld coefficient are only rough.", "No lower state came from starting with parallel or opposed spins.", "It has no gap, as the valence and conduction bands overlap, by at least 0.17 eV.", "With spin–orbit coupling it has no gap, as the valence and conduction bands overlap by at least 0.14 eV. Without it there is none, as they overlap by at least 0.17 eV. The two overlaps come from different k-points, so a change in them needn't all be the coupling's."]}, "run_times": {"relaxation_and_ground_state": ["The learned potential PET-MAD, first guess at the structure, which DFT may not use (14 atoms): 9 s on 4 vCPUs (Intel Xeon).", "r²SCAN single point, 3 runs (14 atoms): from 22 s (96 k-points, light settings) to 45 s (36 k-points, spin-polarised) on 4 vCPUs (Intel Xeon), summing to 93 s.", "r²SCAN single point, 9 runs: from 10 s (14 atoms, 90 k-points, spin-polarised, light settings) to 25 s (28 atoms, 48 k-points, spin-polarised, light settings) on 16 vCPUs (AMD EPYC), summing to 2.6 min.", "r²SCAN relaxation (14 atoms, 120 k-points, 7 steps): 20 s on 16 vCPUs (AMD EPYC).", "r²SCAN single point with band energies, 3 runs (14 atoms, 128 k-points): from 12 s (bands at 24 k-points) to 37 s (bands at 336 k-points) on 16 vCPUs, summing to 74 s.", "r²SCAN single point with density of states (14 atoms, 48 k-points, 384-point k-mesh for the density of states): 17 s on 16 vCPUs (AMD EPYC).", "r²SCAN+SOC single point with density of states (14 atoms, 48 k-points, 384-point k-mesh for the density of states): 73 s on 16 vCPUs (AMD EPYC).", "r²SCAN+SOC single point with band energies (14 atoms, 48 k-points, bands at 12 k-points): 23 s on 16 vCPUs (AMD EPYC).", "Together these used 1.7 vCPU-hours."]}}